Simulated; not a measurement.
{"formula": "PrTmS3", "space_group": "P2_1/m", "property": "band gap under pressure", "method": {"name": "r²SCAN, from cells of slightly less and more volume with the shape and atoms relaxed, at 0 K", "program": "our DFT code", "known_error": "In our tests of r²SCAN on nine mostly stiff crystals without moments, the gap's dE/d ln V was on average 1.0 eV from the measured one and its dE/dP 7 meV per GPa, though a soft crystal's error per GPa can be many times that; none of those tests used our PAW files with 4f in the core."}, "notes": ["With 4f held in the core, the band edges are those of the other electrons, and the real crystal may have a 4f level between them.", "The remaining notes are on the crystal's structure and ground state.", "A real form can lie above another if it is made at high pressure or temperature. DFT can also misrank two forms, as r²SCAN puts rutile above anatase, and hcp Co above bcc.", "Pr and Tm are calculated as trivalent, with their 4f electrons held in the core, so those moments and levels are left out. Their PAW files are pslibrary's, regenerated with an added f projector that was set by agreement with VASP.", "Tm's empty 4f level may really lie below the conduction band, and narrow the gap."], "structure": {"cell": {"a": 11.027, "b": 3.96, "c": 21.493, "beta": 101.4}, "sites": [["Pr", "2e", 0.0895, 0.25, 0.3641], ["Pr", "2e", 0.2015, 0.25, 0.0367], ["Pr", "2e", 0.3079, 0.25, 0.2335], ["Pr", "2e", 0.6963, 0.25, 0.2658], ["Tm", "2e", 0.0298, 0.25, 0.8509], ["Tm", "2e", 0.1814, 0.25, 0.5459], ["Tm", "2e", 0.4467, 0.25, 0.9166], ["Tm", "2e", 0.5223, 0.25, 0.5871], ["S", "2e", 0.0357, 0.25, 0.2289], ["S", "2e", 0.1264, 0.25, 0.6624], ["S", "2e", 0.254, 0.25, 0.8247], ["S", "2e", 0.3647, 0.25, 0.4646], ["S", "2e", 0.4549, 0.25, 0.1345], ["S", "2e", 0.4945, 0.25, 0.7192], ["S", "2e", 0.6422, 0.25, 0.014], ["S", "2e", 0.6572, 0.25, 0.4017], ["S", "2e", 0.7475, 0.25, 0.6725], ["S", "2e", 0.7961, 0.25, 0.8649], ["S", "2e", 0.9147, 0.25, 0.5358], ["S", "2e", 0.9419, 0.25, 0.0563]], "relaxed_in": "r²SCAN", "starting_structure": "a calculated one from the Materials Project"}, "values": {"gap_slope_with_pressure_meV_per_GPa": -36.6, "gap_slope_with_log_volume_eV": 3.02, "least_direct_gap_slope_with_log_volume_eV": 3.02, "hydrostatic_bulk_modulus_GPa": 82.4}, "ground_state": {"method": "r²SCAN", "program": "our DFT code", "energy_above_hull_meV_per_atom": 8, "band_gap_eV": 0.95, "magnetic_order_without_4f_moments": "none"}, "notes_on_the_results": {"notes": ["With 2% less and more volume (steps of 0.02 in ln V), and the shape and atoms relaxed, the pressure changes by +1.72 and −1.58 GPa, which is a bulk modulus of 82.4 GPa. Each 1% of volume changes a by 0.37%, b by 0.29% and c by 0.33%, and the angles too.", "The r²SCAN gap changes by −62 meV when squeezed and by +58 meV when stretched, so dE/d ln V is 3.02 eV and dE/dP is −36.6 meV per GPa.", "The gap stays direct, so the least direct gap has nearly the same slope.", "The remaining notes are on the crystal's structure and ground state.", "The crystal lies 8 meV per atom above another structure of this formula, one built by analogy with a form of PrLuS₃, in space group Cmcm.", "At its size, the gap in r²SCAN is typically 20 to 40% too narrow, by our tests, and can be under half the real one."]}, "run_times": {"this_property": ["Our DFT code, r²SCAN relaxation in a fixed cell, 7 runs (40 atoms, 48 k-points): from 46 s (4 steps) to 2.3 min (3 steps) on 16 vCPUs, summing to 12 min.", "Our DFT code, r²SCAN single point with band energies, 3 runs (40 atoms, bands at 34 k-points): from 37 s to 77 s (both of those: 24 k-points) on 16 vCPUs (Intel Xeon), summing to 2.5 min.", "Together these used 3.8 vCPU-hours."]}}